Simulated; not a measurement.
{"step": "CH3OH* → CH3* + OH*", "face": "RuAl(110)", "about": "Part of a network of reactions for the thermal atomic layer deposition of RuAl on itself. The slab was cut from the crystal at rev-vdW-DF2's lattice (a = 2.993 Å), and is 6.3 Å thick, with its lowest 50% of atoms held and Al and Ru outermost. In rev-vdW-DF2 its surface energy is 42% above that of the lowest face that was tried, (100), at chemical potentials midway between those of the film's equilibria with its two neighbouring solids. In rev-vdW-DF2's tests of this slab with Cl, CO and an adatom, a finer k-mesh than the energies' moved an energy of adsorption by up to 0.007 eV (0.4%), a wider cell (where the site was the same) by 0.01 eV (0.6%), and more held layers by 0.05 eV (2.7%), where the percentages are of those energies' mean size. The clean slab has no moment in rev-vdW-DF2, but r²SCAN+rVV10 has a magnetic state that is 1 meV an atom lower, which isn't used.", "method": "Plane-wave PAW DFT in our DFT code. rev-vdW-DF2 made the structures and vibrations, from starts that learned potentials proposed, and r²SCAN+rVV10, optB88-vdW and RPBE are single points on those structures. optB88-vdW is close kin to rev-vdW-DF2, so their agreement shows little, and RPBE has no dispersion, so it binds large fragments too weakly. A star marks what is adsorbed. Each fragment is alone in its cell on a clean face, where a film that grows is crowded and rough. Energies are electronic, with no zero-point energy unless they say so. The slab is Al32Ru32, with its lowest 32 atoms held, in a cell of 1.01 nm² by 22.5 Å, with a dipole correction. Its k-mesh is 2×2 shifted for structures and 3×3 for energies, which are extrapolated from a Gaussian smearing of 0.2 eV. Each energy had a search for lower electronic states. rev-vdW-DF2's also tested for a magnet, and the other methods have spin only where it found one. Wavenumbers are with the slab held still, so by the reduced mass the stretch of a bond to one of its atoms is too low, by up to about half where that atom is much the lighter. Reactants and products are each at their lowest found, and apart, from runs that aren't among those timed here. Free molecules and solids were relaxed in rev-vdW-DF2 too, in cells and meshes of their own, and each method has one cutoff for them and the slab. Atoms count as bonded within 1.22 times the sum of their covalent radii plus 0.1 Å, and hollows of different stacking aren't told apart.", "search": "The learned potential PET-MAD began 36 scans and 80 guesses with the bonds half made, and refined the lowest. Another learned potential climbed from 32 copies of the lowest tops. DFT tried 2 of the lowest paths, and a lower one may exist. Moves between sites and conformers are taken to be faster than the step. One calculator jumped between all these structures, which is the likely cause of any warning on its trajectory's energy.", "known_errors": ["Against 15 barriers of small molecules on Ru, Rh, Ir and NiAl, derived from measurements (three are those of functionals that match molecular beams, one of them RPBE), the mean absolute error was 0.41 eV (46% of the mean size) in rev-vdW-DF2, 0.50 (55%) in r²SCAN+rVV10, 0.35 (39%) in optB88-vdW and 0.16 (18%) in RPBE. On average rev-vdW-DF2 put the 7 from the gas 0.56 eV (77%) too low, the 5 splittings on the surface 0.29 eV (31%) too low and the 3 recombinations 0.28 eV (22%) too high. In rev-vdW-DF2, 29 differences between them of over 0.2 eV (0.87 on average) were 58% off, and 86% had the right sign. So rev-vdW-DF2 missed our pass mark (0.2 eV and 25%, with differences under 50% off and 85% right in sign). RPBE met it. Trends between faces are barely tested. No measured case had a halogen, a precursor or a large ligand, or was on Mo or a silicide.", "A random 162 steps were searched again on PET-MAD alone, about three times as hard and from another seed. In rev-vdW-DF2 its top was over 0.1 eV lower (about 14% of a typical barrier) in 24, and that much higher in 11. Only 10 of the lower ones were converged saddles that lead to the products, and those were at most 0.5 eV lower.", "As a test of the program alone, VASP made r²SCAN+rVV10 single points on the same structures for 1099 steps of smaller fragments without spin. Its barriers differed from our DFT code's by a mean 0.004 eV (0.6% of their mean size), and by at most 0.03."], "outcome": "On the lowest proposed path DFT couldn't converge this step's saddle, so the barrier is only an estimate, which may be too high or too low. The top is no stationary point: DFT relaxed it with its reacting coordinates held where PET-MAD's path was highest, and with springs on any other bond within the adsorbate that was about to part. Its distances from the slab were held too, as a first relaxation slid away from that point or was otherwise unsound. ", "reaction_energy_eV": {"rev-vdW-DF2": -1.02, "r²SCAN+rVV10": -1.15, "optB88-vdW": -0.97, "RPBE": -0.62, "range": "0.53 eV, 56% of their mean size (0.18 eV without RPBE)", "signs": "agree"}, "in_rev-vdW-DF2": {"apart": {"CH3OH*": "O to 1 Ru", "CH3*": "C to 1 Al and 2 Ru", "OH*": "O to 2 Al"}, "at_the_top": {"bonds_to_the_slab_Å": {"C1–Ru(s)": [2.27], "H2–Ru(s)": [1.76], "O5–Al(s)": [1.99]}, "own_bonds_Å": {"C1–H2": 1.2, "C1–H3": 1.1, "C1–H4": 1.09, "C1–O5": 1.53, "O5–H6": 0.98}, "bader_charge_e": -0.22, "bader_charges_e": {"C1": 0.19, "H2": 0.04, "H3": 0.06, "H4": 0.09, "O5": -1.15, "H6": 0.56}, "work_function_eV": {"clean": 4.91, "with_it": 4.13}, "d_band_centre_of_the_bonded_atoms_when_clean_eV": -0.83, "largest_move_of_a_slab_atom_Å": 0.16, "wavenumbers_cm-1": "71 145 167 229 329 371 424 653 814 1001 1197 1218 1351 1740 1854 2963 3075 3477", "structure_Å": "C1 0.00 0.00 2.29; H2 0.63 0.80 1.66; H3 0.17 0.47 3.27; H4 0.25 -1.06 2.37; O5 -1.51 0.08 2.04; H6 -1.88 0.89 2.47; Ru(s) 0.66 -0.05 0.12; Al(s) -1.98 -0.03 0.11"}}, "notes": ["No barrier was sought between the gas and its adsorbed state."], "run_times": ["a search for a fragment's poses with the learned potential PET-MAD (70 atoms): 190 s on 16 vCPUs (Intel Xeon).", "a search for a step's saddles with the learned potential PET-MAD (70 atoms): 2,668 s on 16 vCPUs (Intel Xeon).", "rev-vdW-DF2 search for a saddle and its ends in our DFT code, with the learned potential PET-MAD choosing the steps (70 atoms): 4,420 s on 16 vCPUs (Intel Xeon).", "rev-vdW-DF2 relaxation of a slab in our DFT code (64 atoms): 22 s on 16 vCPUs (AMD EPYC).", "rev-vdW-DF2 single point on a slab in our DFT code, with a search for lower electronic states, 3 runs (64 to 70 atoms): 40 to 566 s each on 16 vCPUs (AMD EPYC, Intel Xeon).", "r²SCAN+rVV10 single point on a slab in our DFT code, with a search for lower electronic states, 2 runs (64 to 70 atoms): 60 to 130 s each on 16 vCPUs (AMD EPYC, Intel Xeon).", "optB88-vdW single point on a slab in our DFT code, with a search for lower electronic states, 2 runs (64 to 70 atoms): 61 to 118 s each on 16 vCPUs (Intel Xeon).", "RPBE single point on a slab in our DFT code, with a search for lower electronic states, 2 runs (64 to 70 atoms): 22 to 44 s each on 16 vCPUs (AMD EPYC, Intel Xeon).", "searches for saddles and their ends with a learned potential, and not DFT (70 atoms): 29 s on one shared H100.", "rev-vdW-DF2 relaxation of a held top in our DFT code, with the learned potential PET-MAD choosing the steps (70 atoms): 252 s on 16 vCPUs (Intel Xeon).", "rev-vdW-DF2 force constants of an adsorbate by finite differences in our DFT code (70 atoms): 316 s on 16 vCPUs (AMD EPYC)."]}